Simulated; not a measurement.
{"formula": "La2MgMnSe5", "space_group": "Cmc2_1", "property": "electric field gradients and quadrupole couplings", "method": {"name": "r²SCAN", "program": "dft", "known_error": "In our tests on 74 crystals, none a known magnet or with a U, 83 quadrupole couplings lay typically 10% from the measured ones, but small ones can be far off, and in four salts with nearly degenerate d orbitals Fe's Mössbauer splittings were mostly 1.6 to 3 times too large."}, "notes": ["The gradients are for atoms at rest. Vzz is the tensor's principal value of largest size. A coupling is the size of eQVzz/h, for the isotope's tabulated quadrupole moment Q (Stone, IAEA, INDC(NDS)-0833, 2021). A site's number counts its element's sites in the structure's order.", "The gradients are those of the magnetic state, whose order, uneven filling of the orbitals or slight distortion can give a site a gradient or an asymmetry that the structure's symmetry forbids. Where it makes a site's atoms differ, the largest is given. An NQR line leaves out the hyperfine field of that order, which would split it.", "The remaining notes are on the crystal's structure and ground state.", "r²SCAN can choose the wrong magnetic order, or give one to a crystal that really has none."], "caution": "Some of these results are doubtful; see the notes after them.", "values": {"sites": {"La1": {"Vzz_1e21_V_per_m2": -6.11, "asymmetry": 0.84, "isotope": "139La", "quadrupole_coupling_size_MHz": 30.4, "highest_NQR_line_MHz": 6.03}, "La2": {"Vzz_1e21_V_per_m2": -4.23, "asymmetry": 0.64, "isotope": "139La", "quadrupole_coupling_size_MHz": 21.1, "highest_NQR_line_MHz": 4.32}, "Mg": {"Vzz_1e21_V_per_m2": -0.73, "asymmetry": 0.51, "isotope": "25Mg", "quadrupole_coupling_size_MHz": 3.52, "highest_NQR_line_MHz": 1.01}, "Mn": {"Vzz_1e21_V_per_m2": 4.35, "asymmetry": 0.11, "Vzz_axis": "at 83° to its shortest bond (to Se)", "isotope": "55Mn", "quadrupole_coupling_size_MHz": 34.7, "highest_NQR_line_MHz": 10.4}, "Se1": {"Vzz_1e21_V_per_m2": 2.93, "asymmetry": 0.08}, "Se2": {"Vzz_1e21_V_per_m2": -6.09, "asymmetry": 0.7}, "Se3": {"Vzz_1e21_V_per_m2": -3.2, "asymmetry": 0.39}, "Se4": {"Vzz_1e21_V_per_m2": -3.82, "asymmetry": 0.96}, "Se5": {"Vzz_1e21_V_per_m2": -2.64, "asymmetry": 0.11}}}, "structure": {"cell": {"a": 4.171, "b": 17.496, "c": 12.23}, "sites": [["La", "4a", 0, 0.114, 0], ["La", "4a", 0, 0.1315, 0.384], ["Mg", "4a", 0, 0.2053, 0.6735], ["Mn", "4a", 0, 0.4407, 0.2314], ["Se", "4a", 0, 0.0497, 0.6261], ["Se", "4a", 0, 0.2877, 0.0244], ["Se", "4a", 0, 0.3101, 0.3298], ["Se", "4a", 0, 0.3564, 0.6868], ["Se", "4a", 0, 0.4969, 0.9128]], "relaxed_in": "r²SCAN", "starting_structure": "a calculated one from the Alexandria database"}, "ground_state": {"method": "r²SCAN", "program": "dft", "energy_above_hull_meV_per_atom": 20, "magnetic_order": "antiferromagnetic"}, "notes_on_the_results": {"notes": ["Among the atoms of Mn, Vzz lies along 2 different directions.", "By Löwdin's projections, Mn's d orbitals hold 5.41 electrons, and dxy + dx²−y² − (dxz + dyz)/2 − dz² is +0.05, with z along the axis of Vzz. These counts move charge from anions to cations, so they compare only between sites with like neighbours, and to about 0.03 electron. A positive imbalance makes Vzz more positive, but uneven p orbitals, which aren't counted, often outweigh it.", "Where the asymmetry is near 1, Vzz's sign and axis say little.", "The remaining notes are on the crystal's structure and ground state.", "Without a U, the gap in r²SCAN of a compound with moments on an open d shell can be several times too narrow."]}, "run_times": {"this_property": ["r²SCAN single point with electric field gradients (36 atoms, 48 k-points, spin-polarised): 2.5 min on 16 vCPUs (AMD EPYC).", "r²SCAN single point (36 atoms, 48 k-points, spin-polarised): 3.1 min on 16 vCPUs (AMD EPYC).", "Together these used 89 vCPU-minutes."]}}